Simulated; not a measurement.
{"formula": "RbTmP4O12", "space_group": "P2_1/c", "property": "point defect", "of": {"defect": "Tm on Rb's site"}, "method": {"name": "HSE06 supercell at one k-point, with the atoms held where r²SCAN left them after a search in PBEsol, and corrected for its size, with the 4f electrons of Tm held in the core, as many as Tm³⁺ has", "program": "VASP 6.6.1, with our DFT code for the band gap and the permittivities, and pydefect 0.10.1 for the correction", "known_error": "This sort of defect wasn't checked systematically, but donors' levels deeper than 0.1 eV were 0.3 eV from measured ones on average, and anion vacancies' 0.5 eV; any level at which the 4f shell of Tm gains or loses an electron is missing, and so is any charge that needs one."}, "notes": ["Charges from +2 to 0 were calculated, in a supercell of 72 atoms whose images lie 8.8 Å apart. There, at one mean-value k-point, away from Γ, VASP relaxed twelve defect structures with PBEsol, and then, with r²SCAN, the best at each charge that the defect held. A relaxation stops, often at its first step in the second functional, once it is predicted to gain under 4 meV more in the first or 8 meV in the second, and that gain is counted. One that runs out of steps may have up to 50 meV left. The size correction (after Kumagai and Oba) uses a static permittivity of 6.1 to 7.3 by axis.", "The remaining notes are on the crystal's structure and ground state.", "Tm is calculated as trivalent, with its 4f electrons held in the core, so their moment and levels are left out. Its PAW file is pslibrary's, regenerated with an added f projector that was set by agreement with VASP.", "Tm's empty 4f level may really lie below the conduction band, and narrow the gap.", "The gap in r²SCAN is usually too narrow, unless a real 4f level lies inside it."], "caution": "Some of these results are doubtful; see the notes after them.", "values": {"host_band_gap_eV": 7.58, "stable_charges": [2, 1, 0], "further_charges_may_be_stable": true, "transition_levels": [{"charges": "+2/+1", "above_valence_band_eV": 5.65, "below_conduction_band_eV": 1.93}, {"charges": "+1/0", "above_valence_band_eV": 6.81, "below_conduction_band_eV": 0.77}]}, "structure": {"cell": {"a": 10.199, "b": 8.793, "c": 12.685, "beta": 124.13}, "sites": [["Rb", "4e", 0.2331, 0.0629, 0.0428], ["Tm", "4e", 0.3158, 0.7278, 0.8176], ["P", "4e", 0.0248, 0.0241, 0.2802], ["P", "4e", 0.1985, 0.6128, 0.0247], ["P", "4e", 0.3272, 0.1708, 0.3685], ["P", "4e", 0.3906, 0.0919, 0.7424], ["O", "4e", 0.0364, 0.5508, 0.9011], ["O", "4e", 0.0737, 0.5868, 0.7191], ["O", "4e", 0.1349, 0.5933, 0.3016], ["O", "4e", 0.1555, 0.1571, 0.3455], ["O", "4e", 0.1634, 0.7146, 0.0997], ["O", "4e", 0.269, 0.0469, 0.5967], ["O", "4e", 0.2807, 0.2102, 0.756], ["O", "4e", 0.2973, 0.6727, 0.9818], ["O", "4e", 0.3719, 0.0256, 0.3367], ["O", "4e", 0.4249, 0.5427, 0.325], ["O", "4e", 0.4317, 0.2437, 0.4949], ["O", "4e", 0.4745, 0.6773, 0.7429]], "relaxed_in": "r²SCAN", "starting_structure": "a calculated one from the Materials Project"}, "ground_state": {"method": "r²SCAN", "program": "our DFT code", "energy_above_hull_meV_per_atom": 0, "magnetic_order_without_4f_moments": "none"}, "notes_on_the_results": {"notes": ["VASP then ran HSE06 on three of the defect's structures and on the perfect cell, with the atoms held. Those are the states that were stable in r²SCAN or might become so, and the hybrid hasn't tested any other charge. The valence-band top is the perfect cell's highest level, moved by r²SCAN's step from its k-point to the true top, and the gap of 7.6 eV is HSE06's by our DFT code. The 4f electrons of Tm are held in the core, so any band edge, level or trapping that they would bring is left out.", "As the Fermi level rises through the gap, the defect's charge goes from +2 to +1, then 0. (+2/+1) lies 5.65 eV above the valence-band top and 1.93 eV below the conduction-band bottom. (+1/0) lies 6.81 eV above the valence-band top and 0.77 eV below the conduction-band bottom. No negative state was found to be stable in the gap.", "Counting from the valence-band top, the study from r²SCAN's energies, in the same gap, has (+2/+1) at 4.84 eV; (+1/0) unsettled at 7.43 eV. That study's energy at a charge of +1 isn't plain r²SCAN's, whose self-interaction tends to spread a carrier. The trapped electron's energy is taken from its orbital, as calculated in the same structure without that carrier.", "At a charge of +2, it has 7 O at 2.27 to 2.48 Å and 2 P at 2.87 to 3.68 Å, where Rb had 11 O at 2.91 to 3.52 Å and 2 P at 3.50 Å (of which 7 O are now 3.67 to 4.80 Å away), and lies 2.1 Å off the site. At a charge of +1, with one unpaired electron and 95% of the atoms' spin on two Tm, it has 7 O at 2.26 to 2.64 Å and 2 P at 2.95 to 3.62 Å, where Rb had 11 O at 2.91 to 3.52 Å and 2 P at 3.50 Å (of which 7 O are now 3.76 to 4.91 Å away), and lies 2.2 Å off the site. At a charge of 0, it has 6 O at 2.23 to 3.45 Å and 2 P at 2.96 to 3.42 Å, where Rb had 11 O at 2.91 to 3.52 Å and 2 P at 3.50 Å (of which 6 O are now 3.69 to 4.39 Å away), and lies 1.3 Å off the site.", "With self-interaction taken out, the study in r²SCAN traps an electron 2.74 eV from the conduction-band bottom, at a charge of +1. Methods can differ by half an eV or more on such a carrier, even on one structure.", "No run was made at a negative charge, since the search stops where PBEsol shows no level of the defect's own for more electrons, so such a state isn't ruled out.", "At a charge of +2 and +1 it has moved so far that it is really an interstitial beside a vacancy. Only the nearest neighbours are listed, so longer bonds may be left out.", "HSE06 often makes so wide a gap too narrow, by a few tenths of an eV or, in the widest, by over 2 eV, so levels may lie further from one edge or both than is given, and one just inside the true gap may be missed."]}, "run_times": {"this_property": ["Our DFT code, r²SCAN single point (72 atoms, 18 k-points): 15 s on 16 vCPUs (AMD EPYC).", "Our DFT code, HSE06 single point with band energies (72 atoms, 8 k-points, bands at 1 k-point): 6.5 min on 32 vCPUs (Intel Xeon).", "Our DFT code, r²SCAN single point with band energies (72 atoms, 24 k-points, bands at 4 k-points): 28 s on 16 vCPUs (Intel Xeon).", "Our DFT code, r²SCAN DFPT Γ-point phonons, permittivity and Born charges with their ground state (72 atoms, 18 k-points): 2.2 h on 16 vCPUs (AMD EPYC).", "pydefect, finite-size charge corrections, 14 runs: 2 to 8 s each on 4 vCPUs, summing to 54 s.", "Its runs, timed or not, include those on the perfect crystal, and the semilocal search for the defect's structures."]}}